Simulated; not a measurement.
{"formula": "Ti4SnSb", "space_group": "I4mm", "property": "Mössbauer parameters", "of": {"nucleus": "119Sn"}, "method": {"name": "r²SCAN", "program": "dft", "known_error": "In our tests its isomer shifts missed 27 measured ones by 0.12 mm/s on average, and its splittings were typically a quarter off, and too large for tin(II)."}, "notes": ["The parameters are for atoms at rest. Velocities are for the γ ray of 23.87 keV. The splitting has the sign of eQVzz, for the excited level's tabulated quadrupole moment Q of −132 mb (Stone, IAEA, INDC(NDS)-0833, 2021).", "The hyperfine field rests on the calculated magnetic order, leaves out its orbital and dipolar parts, and isn't given as a value. At Sb in Pd₂MnSb it was 15% too large (Phys. Rev. C 13, OSTI 7362589).", "The isomer shift is against CaSnO₃ or SnO₂, from the density at the nucleus by a straight line that is fitted to the measured shifts of 27 sites. How well it ranks similar crystals hasn't been tested.", "Spin–orbit coupling is left out, which can move the gradients at and beside Sn and Sb. In our tests it moved some heavy elements' by next to nothing, and Bi's in Bi₂Se₃ by over half.", "The gradients are those of the magnetic state, whose order, uneven filling of the orbitals or slight distortion can give a site a gradient or an asymmetry that the structure's symmetry forbids.", "A range runs over a site's atoms, which the magnetic state makes differ.", "The remaining notes are on the crystal's structure and ground state.", "r²SCAN can give a metal moments that are too large, or that the real one lacks, and can choose the wrong order."], "caution": "The crystal's structure or ground state is in some doubt; see the notes after the results.", "values": {"sites": {"Sn": {"isomer_shift_mm_per_s": 1.69, "quadrupole_splitting_mm_per_s": {"from": 0.19, "to": 0.2}, "Vzz_1e21_V_per_m2": {"from": -2.43, "to": -2.25}, "asymmetry": 0.23, "Vzz_axis": "along c (towards a neighbouring Ti)", "contact_hyperfine_field_T": null}}}, "structure": {"cell": {"a": 3.923, "c": 14.84}, "sites": [["Ti", "2a", 0, 0, 0], ["Ti", "2a", 0, 0, 0.3418], ["Ti", "4b", 0, 0.5, 0.1702], ["Sn", "2a", 0, 0, 0.8122], ["Sb", "2a", 0, 0, 0.5296]], "relaxed_in": "r²SCAN", "starting_structure": "a calculated one, made by putting other elements into a structure from the Materials Project or the Crystallography Open Database and relaxing it with the learned potential PET-OMat"}, "ground_state": {"method": "r²SCAN", "program": "dft", "energy_above_hull_meV_per_atom": 21, "magnetic_order": "antiferromagnetic"}, "notes_on_the_results": {"notes": ["At Sn the calculation gives a contact hyperfine field of size 0.0 to 2.7 T.", "By Löwdin's projections, Sn's valence shell holds 1.40 s and 3.39 p electrons, of which the p orbital along the axis of Vzz holds 1.18 electrons, and the two across it 1.11 each on average. These counts move charge from anions to cations, so they compare only between sites with like neighbours, and to about 0.03 electron. In our tests an imbalance of under 0.2 electron followed the gradient poorly. In a few test crystals an s electron was worth about +3.6 mm/s of shift, and a p electron −0.4.", "The remaining notes are on the crystal's structure and ground state.", "In its magnetic order, a distortion shifts atoms by up to 0.03 Å, which is averaged out in the structure that is given."]}, "run_times": {"this_property": ["r²SCAN single point with electric field gradients, 2 runs (24 atoms, spin-polarised): 4.7 min (245 k-points) and 9.0 min (420 k-points) on 16 vCPUs (AMD EPYC).", "r²SCAN single point (24 atoms, 200 k-points, spin-polarised): 5.0 min on 16 vCPUs (AMD EPYC).", "Together these used 5.0 vCPU-hours."]}}